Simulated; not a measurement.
{"formula": "K2O", "space_group": "Fm-3m", "property": "relaxed structure and formation energy", "method": {"name": "r²SCAN", "program": "dft", "known_error": "On oxides and halides in our tests, it missed measured formation enthalpies by 0.07 eV per atom and volumes by 1% on average. Its competing phases and elements may have used one too. Put on one zero, their energies agreed within 0.13 meV per atom in nine of ten, but about one magnetic run in fifty ended in another state."}, "notes": ["A learned potential took the relaxation's first steps, and DFT finished it. No distortion of lower symmetry was looked for, except any that an order of spins or orbitals brings, so the crystal may be unstable against one.", "The hull is built from a list of measured and predicted phases of these elements, in the same method. Most of those were relaxed by a learned potential and then loosely by DFT, which in a few left the potential's cell as it was.", "The formation energy is relative to bcc K and O₂ molecules.", "The gap in r²SCAN is typically 20 to 30% too narrow, by our tests."], "values": {"formation_energy_eV_per_atom": -1.167, "energy_above_hull_meV_per_atom": 0, "cohesive_energy_eV_per_atom": 2.68, "band_gap_eV": 2.25, "gap_is_direct": false, "least_direct_gap_eV": 2.77, "density_g_per_cm3": 2.43, "volume_Å3_per_atom": 21.47, "magnetic_order": "none", "dimensions_of_bonding": 3, "is_polar": false, "nearest_neighbours_Å": {"K–O": 2.76}, "neighbours": {"K": "4 O at 2.76 Å [KO₄ tetrahedron]", "O": "8 K at 2.76 Å [OK₈ cube]"}, "shortest_distances_of_other_pairs_Å": {"K–K": 3.18}, "lowest_mixture_of_other_formulas": [{"formula": "K3O", "space_group": "P-1", "share_of_atoms": 0.667, "formation_energy_eV_per_atom": -0.869, "structure_is_from": "OQMD"}, {"formula": "K2O2", "space_group": "Cmce", "share_of_atoms": 0.333, "formation_energy_eV_per_atom": -1.18, "structure_is_from": "the Materials Project"}], "energy_above_that_mixture_meV_per_atom": -194}, "measured": ["Measured at an unlisted temperature: a = 6.436 Å (Zintl et al., Zeitschrift für Elektrochemie und angewandte physikalische Chemie 40, 588, 1934; COD 1010878). Cells that old were often given in kX units, and so may be 0.2% too short. The relaxed volume is 3.4% smaller.", "The measured enthalpy of formation is −1.255 eV per atom, at 298 K, taken here to be of the form with space group Fm-3m (quoted by Kubatko et al., American Mineralogist, 2005).", "A measured enthalpy of formation is usually for about 298 K, and from the elements in their standard states. It includes zero-point motion and the heat that the compound and its elements take up from 0 K, which a calculated formation energy leaves out.", "Measured: cohesive energy 2.73 eV per atom.", "Measured: cohesive energy 188.8 kcal/mol (experimental atomization energy per formula unit).", "Measured: cohesive energy 2.7338 eV per atom (0 K).", "Measured: density 2.32 g/cm³ (cubic, 293 K, listed as specific gravity).", "Measured: density 2.33 g/cm³ (298 K).", "Measured: formation enthalpy -361.5 kJ/mol (298 K).", "Measured: formation enthalpy -86.4 kcal/mol (anti-fluorite, 298 K).", "Measured: formation enthalpy -86.4 kcal/mol, or -1.25 eV/atom (anti-fluorite, 298 K).", "Measured: volume 22.22 Å³/atom (diffraction)."], "structure": {"cell": {"a": 6.363}, "sites": [["K", "8c", 0.25, 0.25, 0.25], ["O", "4a", 0, 0, 0]], "relaxed_in": "r²SCAN", "before_relaxation": {"source": "a measured one from the Crystallography Open Database", "space_group": "Fm-3m", "cell": {"a": 6.436}, "sites": [["K", "8c", 0.25, 0.25, 0.25], ["O", "4a", 0, 0, 0]]}}, "notes_on_the_results": {"notes": ["No other structure of this formula was found to lie lower.", "The relaxed crystal is itself among the listed phases, one from the Materials Project, and the Materials Project or the COD lists a sample in its space group.", "No moments survive from a start with parallel spins.", "The band gap is indirect, from X to Γ. The least direct gap lies at Γ."]}, "run_times": {"relaxation_and_ground_state": ["r²SCAN single point, 2 runs (3 atoms): 4 s (5×5×5 k-mesh, spin-polarised) and 5 s (9×9×9 k-mesh) on 4 vCPUs (AMD EPYC).", "r²SCAN relaxation (3 atoms, 5×5×5 k-mesh, 2 steps): 5 s on 4 vCPUs (AMD EPYC).", "r²SCAN single point with band energies, 3 runs (3 atoms, 5×5×5 k-mesh): from 4 s (bands at 48 k-points) to 5 s (bands at 15 k-points) on 4 vCPUs (AMD EPYC), summing to 13 s.", "Together these used 1.8 vCPU-minutes."]}}